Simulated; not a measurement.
{"formula": "Cd3BeTe4", "space_group": "P-43m", "property": "point defect", "of": {"defect": "Li on Be's site"}, "method": {"name": "HSE06 supercell at one k-point, with the atoms held where r²SCAN+rVV10 left them after a search in PBEsol, and corrected for its size", "program": "VASP 6.6.1, with our DFT code for the band gap and the permittivities, and pydefect 0.10.1 for the correction"}, "notes": ["Charges from +1 to −1 were calculated, in a supercell of 48 atoms whose images lie 10.9 Å apart. There, at one mean-value k-point, away from Γ, VASP relaxed nine defect structures with PBEsol, and then, with r²SCAN+rVV10, the best at each charge that the defect held. A relaxation stops, often at its first step in the second functional, once it is predicted to gain under 4 meV more in the first or 8 meV in the second, and that gain is counted. One that runs out of steps may have up to 50 meV left. The size correction (after Kumagai and Oba) uses a static permittivity of 10.2.", "Only the nearest neighbours are listed, so longer bonds may be left out.", "A shallow level's depth isn't the hybrid's own, since the model takes its mass and permittivity from the study in r²SCAN.", "The remaining notes are on the crystal's structure and ground state.", "The gap in r²SCAN+rVV10 is typically 20 to 30% too narrow, by our tests.", "With spin–orbit coupling a gap in r²SCAN+rVV10 is usually too narrow, so it needn't be nearer the real one than the gap without."], "caution": "Some of these results are doubtful; see the notes after them.", "structure": {"cell": {"a": 6.294}, "sites": [["Cd", "3c", 0, 0.5, 0.5], ["Be", "1a", 0, 0, 0], ["Te", "4e", 0.2278, 0.2278, 0.2278]], "relaxed_in": "r²SCAN+rVV10", "starting_structure": "a calculated one, made by putting other elements into a structure from the Materials Project or the Crystallography Open Database and relaxing it with the learned potential PET-OMat"}, "values": {"host_band_gap_eV": 2.1, "stable_charges": [0, -1], "transition_levels": [{"charges": "0/-1", "above_valence_band_eV": 0.13, "below_conduction_band_eV": 1.97, "kind": "shallow acceptor"}]}, "ground_state": {"method": "r²SCAN+rVV10", "program": "our DFT code", "energy_above_hull_meV_per_atom": 30, "magnetic_order": "none"}, "notes_on_the_results": {"notes": ["VASP then ran HSE06 on two of the defect's structures and on the perfect cell, with the atoms held. Those are the states that were stable in r²SCAN or might become so, and the hybrid hasn't tested any other charge. The valence-band top is the perfect cell's highest level, moved by r²SCAN's step from its k-point to the true top, and the gap of 2.1 eV is HSE06's by our DFT code. These values leave out spin–orbit coupling, which narrows the ground state's gap by 0.26 eV.", "As the Fermi level rises through the gap, the defect's charge goes from 0 to −1. (0/−1) is shallow: no deeper state of its hole was found, and a hydrogen-like model with a calculated band mass of 0.98 free-electron masses binds it by roughly 0.13 eV. No positive state was found to be stable in the gap.", "Counting from the valence-band top, the study from r²SCAN+rVV10's energies, in the same gap, has (0/−1) shallow, about 0.13 eV from the valence-band top by a hydrogen-like model.", "At a charge of −1, it has 4 Te at 2.69 to 2.72 Å, where Be had 4 Te at 2.48 Å.", "In HSE06 some of the charge is in a band at a charge of 0, so that state is left out.", "These further numbers aren't settled. A state at a charge of 0 isn't counted, since some of the charge is in a band. If it is counted, then by HSE06's own states, at 0 and −1, (0/−1) lies 0.02 eV inside the valence band. The energy of so spread a hole depends on the cell. At its one k-point, the perfect crystal's highest filled level lies 0.28 eV below the valence-band top, and the hole gains up to 0.09 eV by exchange with itself."], "on_the_method": {"known_error": "Only two deep acceptors' levels were checked, which were 0.06 and 0.13 eV deeper than measured."}}, "run_times": {"this_property": ["Our DFT code, r²SCAN single point, 2 runs (8 atoms): 6 s (54 k-points) and 12 s (256 k-points) on 4 vCPUs (AMD EPYC).", "Our DFT code, r²SCAN single point with band energies, 2 runs (8 atoms, 54 k-points): 6 s (bands at 8 k-points) and 7 s (bands at 19 k-points) on 4 vCPUs (AMD EPYC).", "Our DFT code, HSE06 single point with band energies (8 atoms, 54 k-points, bands at 2 k-points): 37 s on 16 vCPUs (AMD EPYC).", "Our DFT code, r²SCAN single point with band energies (8 atoms, 5×5×5 k-mesh, bands at 4 k-points): 9 s on 4 vCPUs (AMD EPYC).", "Our DFT code, r²SCAN DFPT Γ-point phonons, permittivity and Born charges with their ground state (8 atoms, 54 k-points, 6×6×6 k-mesh for the density and further k-points of its own for the field's response): 1.8 min on 4 vCPUs (AMD EPYC).", "pydefect, finite-size charge corrections, 9 runs: 3 to 4 s each on 4 vCPUs (AMD EPYC), summing to 29 s.", "Its runs, timed or not, include those on the perfect crystal, and the semilocal search for the defect's structures."]}}